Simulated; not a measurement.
{"formula": "RhPtP", "space_group": "F-43m", "property": "relaxed structure and formation energy", "method": {"name": "r²SCAN", "program": "our DFT code", "known_error": "On compounds other than oxides and halides in our tests, it missed measured formation enthalpies by 0.06 eV per atom and volumes by 1.6% on average. Its competing phases and elements may have used any of our builds. Put on one zero, their energies agreed within 0.13 meV per atom in nine of ten, but about one magnetic run in fifty ended in another state."}, "notes": ["A learned potential took the relaxation's first steps, and DFT finished it. No distortion of lower symmetry was looked for, except any that an order of spins or orbitals brings, so the crystal may be unstable against one.", "The values with spin–orbit coupling rest on a further run, with no atom moved. All the others leave it out. In our tests on six compounds, our DFT code and VASP differed by 0.01 eV per atom on average in the coupling's effect on the formation energy.", "The hull is built from a list of measured and predicted phases of these elements, in the same method. Most of those were relaxed by a learned potential and then loosely by DFT, which in a few left the potential's cell as it was.", "In our tests the cohesive energies of 22 transition metals missed by 0.4 eV per atom on average, and a compound carries its elements' errors in proportion.", "The states at the Fermi level are averaged over about 0.1 eV.", "The formation energy is relative to fcc Rh, fcc Pt and black P (measured enthalpies usually start from red P or else from white P, which lies higher)."], "caution": "Some of these results are doubtful; see the notes after them.", "structure": {"cell": {"a": 5.598}, "sites": [["Rh", "4a", 0, 0, 0], ["Pt", "4b", 0.5, 0.5, 0.5], ["P", "4c", 0.25, 0.25, 0.25]], "relaxed_in": "r²SCAN", "before_relaxation": {"source": "a calculated one from the Alexandria database", "space_group": "F-43m", "cell": {"a": 5.644}, "sites": [["Rh", "4a", 0, 0, 0], ["Pt", "4b", 0.5, 0.5, 0.5], ["P", "4c", 0.25, 0.25, 0.25]]}}, "values": {"formation_energy_eV_per_atom": -0.594, "energy_above_hull_meV_per_atom": 72, "cohesive_energy_eV_per_atom": 5.43, "band_gap_eV": 0.0, "states_at_fermi_level_per_eV_per_atom": 0.7, "unenhanced_sommerfeld_coefficient_mJ_per_K2_per_mol_of_atoms": 1.66, "density_g_per_cm3": 12.45, "volume_Å3_per_atom": 14.62, "magnetic_order": "none", "formation_energy_with_spin_orbit_eV_per_atom": -0.579, "band_gap_with_spin_orbit_eV": 0.0, "states_at_fermi_level_with_spin_orbit_per_eV_per_atom": 0.5, "dimensions_of_bonding": 3, "is_polar": false, "nearest_neighbours_Å": {"Pt–P": 2.42, "Rh–P": 2.42}, "neighbours": {"Rh": "4 P at 2.42 Å and 6 Pt at 2.80 Å [RhP₄ tetrahedron]", "Pt": "4 P at 2.42 Å and 6 Rh at 2.80 Å [PtP₄ tetrahedron]", "P": "4 Rh at 2.42 Å and 4 Pt at 2.42 Å [PRh₄Pt₄ cube]"}, "shortest_distances_of_other_pairs_Å": {"Rh–Rh": 3.96, "Pt–Pt": 3.96}, "lowest_mixture_of_other_formulas": [{"formula": "Rh2P", "space_group": "Fm-3m", "share_of_atoms": 0.5, "formation_energy_eV_per_atom": -0.844, "structure_is_from": "the Materials Project"}, {"formula": "Pt5P2", "space_group": "C2/c", "share_of_atoms": 0.438, "formation_energy_eV_per_atom": -0.445, "structure_is_from": "the Materials Project"}, {"formula": "PtP2", "space_group": "Pa-3", "share_of_atoms": 0.062, "formation_energy_eV_per_atom": -0.794, "structure_is_from": "the Materials Project"}], "energy_above_that_mixture_meV_per_atom": 72}, "notes_on_the_results": {"notes": ["Through its 4 P, Rh shares edges with 6 Pt, and corners with 12 Rh (Rh–P–Rh 109°) and 4 Pt. Through its 4 P, Pt shares edges with 6 Rh, and corners with 4 Rh and 12 Pt (Pt–P–Pt 109°).", "Another structure of this formula, one built by analogy with a form of NiRhP, in space group P4/nmm, lies 215 meV per atom above the crystal.", "No lower state came from starting with parallel or opposed spins.", "Spin–orbit coupling's change in the states at the Fermi level is so large that it may come from a sharp peak in the density of states, and is then unreliable."]}, "run_times": {"relaxation_and_ground_state": ["The learned potential PET-MAD, first guess at the structure, which DFT may not use (3 atoms): 12 s on 4 vCPUs (AMD EPYC).", "Our DFT code, r²SCAN single point, 8 runs: from 5 s (3 atoms, 6×6×6 k-mesh, spin-polarised) to 19 s (6 atoms, 512 k-points, spin-polarised, light settings) on 4 vCPUs (AMD EPYC), summing to 66 s.", "Our DFT code, r²SCAN relaxation, 2 runs (3 atoms): 6 s (1,024 k-points, 2 steps) and 14 s (17×17×17 k-mesh, 4 steps) on 4 vCPUs (AMD EPYC).", "Our DFT code, r²SCAN single point with band energies (3 atoms, 1,024 k-points, bands at 177 k-points): 9 s on 4 vCPUs (AMD EPYC).", "Our DFT code, r²SCAN single point with density of states (3 atoms, 15×15×15 k-mesh): 11 s on 4 vCPUs (AMD EPYC).", "Our DFT code, r²SCAN+SOC single point with density of states (3 atoms, 15×15×15 k-mesh): 8 s on 16 vCPUs (AMD EPYC).", "Together these used 10 vCPU-minutes."]}}